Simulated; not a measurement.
{"formula": "K2(H6TeO6)(SeO4)", "space_group": "C2/c", "property": "band gap", "method": {"name": "HSE06, without phonons or spin–orbit coupling, but for the values that name the coupling", "program": "dft"}, "notes": ["The change that spin–orbit coupling makes to the gap is from HSE06 made self-consistent with it.", "Coordinates of k are in the reciprocal axes of the conventional cell."], "values": {"band_gap_eV": 5.71, "gap_type": "indirect", "valence_top_at": "zone-boundary point k = (1, 0, 0)", "conduction_bottom_at": "Γ", "least_direct_gap_eV": 5.78, "least_direct_gap_at": "Γ", "band_gap_with_spin_orbit_eV": 5.71, "least_direct_gap_with_spin_orbit_eV": 5.78}, "structure": {"cell": {"a": 11.575, "b": 6.424, "c": 13.758, "beta": 106}, "sites": [["K", "8f", 0.1512, 0.196, 0.6395], ["H", "8f", 0.0952, 0.4823, 0.4326], ["H", "8f", 0.1059, 0.0152, 0.8926], ["H", "8f", 0.1616, 0.3007, 0.1399], ["Te", "4c", 0.25, 0.25, 0], ["Se", "4e", 0, 0.2876, 0.25], ["O", "8f", 0.034, 0.4342, 0.1629], ["O", "8f", 0.0982, 0.1114, 0.9473], ["O", "8f", 0.1175, 0.1405, 0.3], ["O", "8f", 0.1713, 0.4834, 0.4873], ["O", "8f", 0.2325, 0.2207, 0.1352]], "relaxed_in": "r²SCAN", "starting_structure": "a measured one from the Crystallography Open Database"}, "ground_state": {"method": "r²SCAN", "program": "dft", "energy_above_hull_meV_per_atom": 0, "band_gap_eV": 4.47, "band_gap_with_spin_orbit_eV": 4.47, "magnetic_order": "none"}, "notes_on_the_results": {"on_the_method": {"known_error": "In our tests on crystals other than halides to which it gave 4 to 6 eV, HSE06 missed 14 measured band gaps by 0.4 eV on average, nearly always too narrow, and 28 edges of absorption by as much, either way."}}, "run_times": {"this_property": ["HSE06 single point with band energies, 2 runs (40 atoms): 14 s (9 k-points, bands at 1 k-point) and 37 s (15 k-points, bands at 5 k-points) on 16 vCPUs (AMD EPYC).", "HSE06+SOC single point with band energies (40 atoms, 9 k-points, bands at 1 k-point): 2.1 min on 32 vCPUs (AMD EPYC).", "Together these used 80 vCPU-minutes."]}}